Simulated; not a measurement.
{"formula": "CsMoO2(PO4)", "space_group": "Fddd", "property": "Bader charges", "method": {"name": "r²SCAN, with Bader's analysis of the density", "program": "our DFT code", "known_error": "In our tests on over 100 crystals, our DFT code's and VASP's mean charges of an element differed by 0.01 e in the median, and by about 0.3 e at most, in perchlorates, where our DFT code's match a calculation with all the electrons."}, "notes": ["Sites are numbered by element in the order of the structure's list, and are given only where an element's atoms differ by 0.05 e or more.", "A Bader charge is not an oxidation state: in a salt it's usually smaller, and in an alloy it also counts how the atoms share the space.", "Our own script averages the atoms' charges, and gives any maximum of the density on a bond between two like atoms of a non-metal or metalloid to those atoms.", "The remaining notes are on the crystal's structure and ground state.", "In a wide-gap oxide of Ti, V, Nb, Ta, Mo or W, the gap in r²SCAN is typically 0 to 15% below the measured edge of absorption, by our tests."], "values": {"mean_charges_e": {"Cs": 0.92, "Mo": 2.85, "P": 3.88, "O": -1.28}, "charges_of_unlike_sites_e": {"O1": -1.45, "O2": -1.52, "O3": -0.86}, "mean_basin_volumes_Å3": {"Cs": 34.0, "Mo": 9.0, "P": 2.8, "O": 15.4}}, "structure": {"origin_choice": 2, "cell": {"a": 11.006, "b": 12.787, "c": 16.161}, "sites": [["Cs", "16e", 0.317, 0.125, 0.125], ["Mo", "16f", 0.125, 0.4077, 0.125], ["P", "16g", 0.125, 0.125, 0.4954], ["O", "32h", 0.0297, 0.073, 0.4373], ["O", "32h", 0.0656, 0.0393, 0.7032], ["O", "32h", 0.0619, 0.3232, 0.194]], "relaxed_in": "r²SCAN", "starting_structure": "a measured one from the Crystallography Open Database"}, "ground_state": {"method": "r²SCAN", "program": "our DFT code", "energy_above_hull_meV_per_atom": 0, "magnetic_order": "none"}, "notes_on_the_results": {"notes": ["The basins leave out 3% of the cell, where the density is under 0.001 electrons per bohr³."]}, "run_times": {"this_property": ["Our DFT code, r²SCAN single point with Bader charges (36 atoms, 75 k-points): 63 s on 16 vCPUs (Intel Xeon)."]}}